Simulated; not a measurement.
{"material": "amorphous As₂₁In₁₇Se₅₆S₆", "nominal_atomic_percent": {"As": 21.0, "In": 17.0, "S": 6.0, "Se": 56.0}, "how_its_cells_were_made": "A learned potential (a NEP) cooled 6 melts of about 100 atoms (starting temperature 1200 K) at 0.7 to 2.1 K/ps, under 0.3 GPa, and another, PET-MAD, annealed them. VASP, in r²SCAN+rVV10 without spin, then relaxed each glass's atoms and volume at 0 K. The melts were cooled under a load, which was chosen to bring six trial glasses near their measured densities. So fast a quench leaves more disorder than a real glass has, and the composition may really crystallise or unmix.", "cell": "Number 6 of 6. One cell's values scatter about the glass's.", "atoms_in_the_cell": {"As": 21, "In": 17, "S": 6, "Se": 56}, "structure": {"method": "A learned potential's quench, last relaxed in r²SCAN+rVV10 by our DFT code.", "cubic_cell_side_angstrom": 14.135, "positions_angstrom": {"As": [[12.66, 0.23, 6.0], [9.9, 3.75, 1.52], [5.82, 12.22, 6.95], [11.11, 4.5, 6.83], [1.37, 9.18, 2.99], [4.76, 0.77, 4.1], [13.97, 7.42, 0.25], [1.25, 1.86, 12.06], [4.84, 2.16, 11.05], [11.8, 6.52, 3.13], [1.58, 5.2, 3.14], [7.35, 2.86, 13.54], [3.9, 5.54, 8.86], [10.0, 7.88, 9.24], [13.27, 9.34, 10.05], [2.94, 1.65, 0.87], [4.47, 8.49, 13.79], [7.12, 10.17, 1.16], [4.06, 9.94, 5.22], [9.64, 12.84, 0.6], [7.47, 8.73, 10.64]], "In": [[9.89, 12.58, 4.08], [7.64, 5.49, 7.87], [2.9, 9.06, 10.06], [1.86, 12.5, 2.65], [4.76, 12.13, 10.47], [8.95, 1.39, 11.08], [2.58, 5.43, 12.78], [0.78, 12.17, 10.74], [8.65, 6.02, 4.02], [5.29, 5.24, 1.69], [12.53, 10.14, 1.48], [6.51, 1.77, 7.83], [12.61, 1.21, 9.67], [12.02, 1.73, 13.19], [0.77, 5.11, 6.56], [4.6, 5.21, 5.44], [10.39, 11.48, 7.66]], "S": [[11.08, 0.11, 11.46], [7.71, 2.98, 1.59], [3.41, 6.79, 0.81], [12.19, 8.62, 13.74], [6.25, 3.36, 9.81], [6.68, 8.15, 0.05]], "Se": [[9.77, 3.69, 3.89], [8.39, 12.6, 8.89], [8.14, 9.19, 8.34], [12.53, 11.32, 11.2], [4.44, 12.98, 2.71], [3.67, 3.82, 3.29], [6.16, 6.68, 3.65], [2.16, 6.77, 4.95], [12.89, 5.47, 1.24], [2.95, 0.44, 5.62], [10.4, 0.61, 5.37], [3.05, 3.85, 7.29], [9.28, 3.64, 12.41], [4.91, 10.19, 8.78], [3.21, 0.41, 13.05], [6.36, 10.53, 5.29], [6.59, 0.01, 5.59], [5.3, 6.93, 7.38], [6.78, 3.66, 6.04], [4.34, 7.33, 11.66], [13.95, 13.95, 13.76], [1.48, 3.49, 0.23], [12.97, 2.26, 7.25], [9.22, 10.49, 0.05], [11.68, 12.52, 2.04], [0.19, 3.74, 4.39], [0.68, 0.59, 1.67], [5.72, 11.66, 13.96], [7.77, 6.34, 10.41], [0.82, 11.0, 4.51], [9.75, 3.82, 8.68], [11.82, 9.26, 8.11], [11.16, 1.73, 1.45], [3.37, 12.34, 6.34], [1.06, 0.45, 9.92], [2.83, 11.13, 11.97], [12.88, 5.59, 8.08], [9.78, 9.07, 11.34], [12.51, 13.0, 8.01], [3.97, 9.72, 2.93], [8.05, 13.15, 2.34], [4.55, 0.4, 9.28], [9.79, 7.38, 2.15], [1.09, 10.59, 0.94], [6.95, 11.99, 11.96], [2.68, 3.52, 10.77], [0.91, 10.37, 8.73], [0.38, 6.7, 12.2], [13.07, 3.26, 11.39], [7.07, 0.48, 12.67], [5.66, 4.54, 13.34], [8.94, 0.83, 8.53], [9.57, 6.64, 6.41], [12.83, 8.67, 3.62], [9.83, 10.43, 5.37], [1.93, 6.86, 8.88]]}}, "density": {"method": "The volume that VASP's r²SCAN+rVV10 gave after the learned potential's quench.", "known_error": "It was about 4% under the measured density in 32 chalcogenide glasses and films.", "g_per_cm3": 4.79}, "thermal_conductivity": {"method": "Calculated by the harmonic theory of Allen and Feldman, in r²SCAN+rVV10 without spin, by our plane-wave PAW DFT code. That relaxed the cell's atoms again at its volume, to 0.003 eV/Å, and found its force constants by perturbation theory, at 300 eV and Γ. They were interpolated to 4×4×4 wavevectors, with the long-ranged forces of the Born charges. A mode's diffusivity sums its couplings to the others by the heat flux, and we gave that sum's delta function a Gaussian's standard deviation of 0.41 meV, which is four spacings of the lower half of the modes. The modes have Bose–Einstein statistics, and the structure is frozen at every temperature. Anharmonicity, the long free paths of sound waves, any electrons' heat and a film's interfaces are left out.", "known_error": "It usually reads low, and it failed its check on changes. For about 35 chalcogenide glasses and films at room temperature, it gave a median of about 0.75 of the measured value, and 0.6 to 1.15 for eight in ten. Most bulk selenides read about 0.7, as did Ge₂Sb₂Te₅, the best-measured film, while one laboratory's films and two Te-rich glasses mostly read high. It followed the changes among bulk Ge–Ga–Se glasses, but among like tellurides it did worse than assuming none. Other temperatures are unchecked, and many such glasses soften or crystallise below 600 K.", "at_300_k_w_per_m_k": 0.172, "along_x_y_and_z_at_300_k_w_per_m_k": [0.189, 0.164, 0.162], "by_temperature_w_per_m_k": {"100 K": 0.152, "150 K": 0.163, "200 K": 0.168, "250 K": 0.17, "300 K": 0.172, "400 K": 0.173, "500 K": 0.174, "600 K": 0.174}}, "dielectric_response": {"method": "Perturbation theory in r²SCAN+rVV10 by our DFT code, on one shifted k-point, with the ions' part from the harmonic modes at Γ. One soft mode can dominate that part in a cell.", "known_error": "These weren't checked against measurements, and defect levels in a quenched cell's gap can inflate them. In 99 chalcogenide cells the electronic constant was a median 6% above that of a method in VASP, and the static one 9%.", "electronic_dielectric_constant": 8.52, "static_dielectric_constant": 18.3, "mean_born_charges_e": {"As": 2.18, "In": 3.06, "S": -1.9, "Se": -1.54}}, "notes_on_the_results": {"remarks": ["1 of the 6 melts showed Bragg peaks at first, and ended amorphous only when cooled again, faster."]}, "run_times": ["r²SCAN+rVV10 relaxation, perturbation theory with a field and Allen–Feldman sums in our DFT code (100 atoms): 1,248 s on 16 vCPUs (AMD EPYC)."]}